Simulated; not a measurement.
{"step": "CH3CH(CH3)CH3* → CH3CH(CH2)CH3* + H*", "abbreviations": {"CH3CH(CH2)CH3": "isobutyl, C4H9"}, "face": "CoAl(110)", "about": "Part of a network of reactions for the thermal atomic layer deposition of CoAl on itself. The slab was cut from the crystal at rev-vdW-DF2's lattice (a = 2.839 Å), and is 6.2 Å thick, with its lowest 50% of atoms held and Al and Co outermost. It's the face that NiAl and RhAl have lowest in rev-vdW-DF2, and its surface energy is 5% above that of CoAl's own lowest, (210), at the middle of the film's range of chemical potentials. In rev-vdW-DF2's tests of this slab with Cl, CO and an adatom, a finer k-mesh than the energies' moved an energy of adsorption by up to 0.02 eV (0.8%), a wider cell (where the site was the same) by 0.006 eV (0.3%), and more held layers by 0.04 eV (1.9%), where the percentages are of those energies' mean size. The clean slab has no moment in rev-vdW-DF2, but r²SCAN+rVV10 has a magnetic state that is 41 meV an atom lower, which isn't used.", "method": "Plane-wave PAW DFT in our DFT code. rev-vdW-DF2 made the structures and vibrations, from starts that learned potentials proposed, and r²SCAN+rVV10, optB88-vdW and RPBE are single points on those structures. optB88-vdW is close kin to rev-vdW-DF2, so their agreement shows little, and RPBE has no dispersion, so it binds large fragments too weakly. A star marks what is adsorbed. Each fragment is alone in its cell on a clean face, where a film that grows is crowded and rough. Energies are electronic, with no zero-point energy unless they say so. The slab is Al32Co32, with its lowest 32 atoms held, in a cell of 0.91 nm² by 25 Å, with a dipole correction. Its k-mesh is 2×2 shifted for structures and 3×3 shifted for energies, which are extrapolated from a Gaussian smearing of 0.2 eV. Each energy had a search for lower electronic states. rev-vdW-DF2's also tested for a magnet, and the other methods have spin only where it found one. Wavenumbers are with the slab held still, so by the reduced mass the stretch of a bond to one of its atoms is too low, by up to about half where that atom is much the lighter. Reactants and products are each at their lowest found, and apart, from runs that aren't among those timed here. Free molecules and solids were relaxed in rev-vdW-DF2 too, in cells and meshes of their own, and each method has one cutoff for them and the slab. Atoms count as bonded within 1.22 times the sum of their covalent radii plus 0.1 Å, and hollows of different stacking aren't told apart.", "search": "The learned potential PET-MAD began 18 scans and 40 guesses with the bonds half made, and refined the lowest, which it also tried at 24 other places. Another learned potential climbed from 32 copies of the lowest tops. DFT tried 4 of the lowest paths, and a lower one may exist. Moves between sites and conformers are taken to be faster than the step. One calculator jumped between all these structures, which is the likely cause of any warning on its trajectory's energy.", "known_errors": ["Against 15 barriers of small molecules on Ru, Rh, Ir and NiAl, derived from measurements (three are those of functionals that match molecular beams, one of them RPBE), the mean absolute error was 0.41 eV (46% of the mean size) in rev-vdW-DF2, 0.50 (55%) in r²SCAN+rVV10, 0.35 (39%) in optB88-vdW and 0.16 (18%) in RPBE. On average rev-vdW-DF2 put the 7 from the gas 0.56 eV (77%) too low, the 5 splittings on the surface 0.29 eV (31%) too low and the 3 recombinations 0.28 eV (22%) too high. In rev-vdW-DF2, 29 differences between them of over 0.2 eV (0.87 on average) were 58% off, and 86% had the right sign. So rev-vdW-DF2 missed our pass mark (0.2 eV and 25%, with differences under 50% off and 85% right in sign). RPBE met it. Trends between faces are barely tested. No measured case had a halogen, a precursor or a large ligand, or was on Mo or a silicide.", "A random 162 steps were searched again on PET-MAD alone, about three times as hard and from another seed. In rev-vdW-DF2 its top was over 0.1 eV lower (about 14% of a typical barrier) in 24, and that much higher in 11. Only 10 of the lower ones were converged saddles that lead to the products, and those were at most 0.5 eV lower.", "As a test of the program alone, VASP made r²SCAN+rVV10 single points on the same structures for 1099 steps of smaller fragments without spin. Its barriers differed from our DFT code's by a mean 0.004 eV (0.6% of their mean size), and by at most 0.03."], "outcome": "The top is a saddle that was converged on DFT's forces, with a negative curvature along its mode. DFT relaxations from its two sides gave the structures before and after it. Those could stop at 0.05 eV/Å, so either may be a shelf and no true minimum.", "top_above_the_reactants_eV": {"rev-vdW-DF2": 0.69, "r²SCAN+rVV10": 0.66, "optB88-vdW": 0.81, "RPBE": 0.85, "range": "0.19 eV, 25% of their mean size (0.15 eV without RPBE)"}, "top_above_the_free_molecule_eV": {"rev-vdW-DF2": 0.22, "r²SCAN+rVV10": 0.12, "optB88-vdW": 0.27, "RPBE": 1.1, "range": "0.98 eV, 229% of their mean size (0.15 eV without RPBE)", "signs": "agree"}, "reaction_energy_eV": {"rev-vdW-DF2": -0.19, "r²SCAN+rVV10": -0.36, "optB88-vdW": 0.0, "RPBE": 0.15, "range": "0.51 eV, 291% of their mean size (0.36 eV without RPBE)", "signs": "differ, but only by RPBE's"}, "rates": {"about": "By transition-state theory, at kT/h over the highest in free energy of the top and the two sides, with no tunnelling, diffusion or count of equivalent paths. Where two fragments meet, a constant is per site, and is to be multiplied by both coverages. The adsorbate's atoms vibrate harmonically on a rigid slab, with imaginary modes and those under 50 cm⁻¹ raised to that, which understates the entropy of what is loosely bound.", "°C": [200, 300, 400], "forward": {"rev-vdW-DF2_zero_point_change_to_the_top_eV": -0.13, "rev-vdW-DF2_prefactor_over_the_top_at_300_°C_per_s": "1.5e+12", "log10_rate_constant_per_s": {"rev-vdW-DF2": [6.1, 7.2, 8.0], "r²SCAN+rVV10": [6.5, 7.5, 8.2], "optB88-vdW": [4.9, 6.2, 7.1], "RPBE": [4.5, 5.9, 6.8], "range": [2.0, 1.6, 1.4], "range_without_RPBE": [1.6, 1.3, 1.1]}}, "backward": {"rev-vdW-DF2_zero_point_change_to_the_top_eV": 0.05, "rev-vdW-DF2_prefactor_over_the_top_at_300_°C_per_s": "9.9e+12", "log10_rate_constant_per_s": {"rev-vdW-DF2": [3.0, 4.8, 6.0], "r²SCAN+rVV10": [1.5, 3.5, 5.0], "optB88-vdW": [3.7, 5.4, 6.5], "RPBE": [5.0, 6.4, 7.4], "range": [3.5, 2.9, 2.4], "range_without_RPBE": [2.2, 1.9, 1.5]}}, "from_the_gas": {"about": "Of an ideal gas that is trapped at every collision, and then either leaves or takes this step, on 15 sites a nm².", "collisions_per_site_and_s_at_10_Pa": [11000.0, 9600.0, 8900.0], "log10_chance_per_collision": {"rev-vdW-DF2": [-4.7, -4.4, -4.1], "r²SCAN+rVV10": [-3.6, -3.5, -3.3], "optB88-vdW": [-5.2, -4.8, -4.4], "RPBE": [-14.0, -12.1, -10.7], "range": [10.4, 8.6, 7.4], "range_without_RPBE": [1.6, 1.3, 1.1]}}}, "in_rev-vdW-DF2": {"apart": {"CH3CH(CH3)CH3*": "no bond to the slab", "CH3CH(CH2)CH3*": "C to 1 Al and 2 Co", "H*": "H to 2 Co"}, "along_the_path": {"before": {"eV_against_the_top_on_the_structures_mesh": -0.56, "parting_C7–H9_Å": 1.12, "bonded": "no bond to the slab"}, "top": {"eV_against_the_top_on_the_structures_mesh": 0.0, "parting_C7–H9_Å": 1.57, "bonded": "C to 1 Co; H to 1 Co"}, "after": {"eV_against_the_top_on_the_structures_mesh": -0.76, "parting_C7–H9_Å": 2.88, "bonded": "C to 2 Co; H to 2 Co; H to 1 Co"}}, "at_the_top": {"bonds_to_the_slab_Å": {"C7–Co(s)": [2.2], "H9–Co(s)": [1.55]}, "own_bonds_Å": {"C1–C5": 1.53, "C5–C7": 1.53, "C5–C11": 1.53}, "bader_charge_e": -0.26, "bader_charges_e": {"C1": 0.01, "C5": 0.07, "C7": -0.17, "C11": 0.03}, "work_function_eV": {"clean": 5.0, "with_it": 4.43}, "d_band_centre_of_the_bonded_atoms_when_clean_eV": -0.72, "largest_move_of_a_slab_atom_Å": 0.19, "wavenumbers_cm-1": "940i 35 61 78 118 144 213 238 278 358 392 439 532 718 810 893 920 939 989 1040 1124 1140 1175 1285 1299 1346 1365 1398 1413 1432 1445 1446 1776 2834 2839 2933 2940 2951 2996 3001 3005 3009", "structure_Å": "C1 0.00 0.00 3.27; H2 0.23 -0.89 3.87; H3 -0.80 0.56 3.78; H4 -0.42 -0.36 2.31; C5 1.23 0.88 3.06; H6 2.02 0.27 2.57; C7 0.94 2.09 2.18; H8 0.03 2.60 2.52; H9 0.29 1.24 1.04; H10 1.77 2.81 2.23; C11 1.80 1.35 4.41; H12 1.07 1.99 4.93; H13 2.03 0.49 5.06; H14 2.72 1.93 4.27; Co(s) 1.03 2.09 -0.02"}}, "notes": ["In RPBE the reactant lies above the free molecule at this structure, so that method's rates here mean little.", "No barrier was sought between the gas and its adsorbed state."], "run_times": ["a search for a fragment's poses with the learned potential PET-MAD (78 atoms): 505 s on 16 vCPUs (AMD EPYC).", "a search for a step's saddles with the learned potential PET-MAD (78 atoms): 581 s on 16 vCPUs (AMD EPYC).", "rev-vdW-DF2 search for a saddle and its ends in our DFT code, with the learned potential PET-MAD choosing the steps, 2 runs (78 atoms): 397 to 752 s each on 16 vCPUs (AMD EPYC).", "rev-vdW-DF2 relaxation of a slab in our DFT code (64 atoms): 17 s on 16 vCPUs (AMD EPYC).", "rev-vdW-DF2 single point on a slab in our DFT code, with a search for lower electronic states, 3 runs (64 to 78 atoms): 11 to 362 s each on 16 vCPUs (AMD EPYC).", "r²SCAN+rVV10 single point on a slab in our DFT code, with a search for lower electronic states, 2 runs (64 to 78 atoms): 66 to 80 s each on 16 vCPUs (AMD EPYC).", "optB88-vdW single point on a slab in our DFT code, with a search for lower electronic states, 2 runs (64 to 78 atoms): 23 to 44 s each on 16 vCPUs (AMD EPYC).", "RPBE single point on a slab in our DFT code, with a search for lower electronic states, 2 runs (64 to 78 atoms): 18 to 30 s each on 16 vCPUs (AMD EPYC).", "searches for saddles and their ends with a learned potential, and not DFT (78 atoms): 18 s on one shared H100.", "rev-vdW-DF2 force constants of an adsorbate by finite differences in our DFT code, 3 runs (78 atoms): 254 to 492 s each on 16 vCPUs (AMD EPYC)."]}